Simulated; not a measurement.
{"formula": "PuAgZnAs2", "space_group": "P3m1", "property": "magnetic ground state among collinear orders", "method": {"name": "r²SCAN", "program": "dft", "known_error": "On compounds of Ce, Yb and the actinides in our tests, it told rightly whether a magnet has a net moment or is an antiferromagnet in 29 of 41, and gave moments to 30 of 43 that have no magnetic order."}, "notes": ["The moments are spins alone, and a site's is that within a sphere whose radius is about 0.4 of its atom's shortest bond.", "A label such as As1 counts that element's sites, in the structure's order.", "The values with spin–orbit coupling rest on a further run, with no atom moved and the spins started along c. All the others leave it out. A small change in an actinide's spin doesn't show that the coupling matters little.", "The polarisation is averaged over about 0.1 eV.", "A partly filled 5f shell has several states in r²SCAN, and a calculation can end in one that is up to 0.1 eV per atom above the lowest, with another gap and another ranking of the magnetic orders. In our tests, r²SCAN's volumes for metals with moments on plutonium ran from 6% too small to 10% too large.", "The moments on plutonium are the spins alone, without the orbital moment, which opposes the spin and is usually as large or larger. The real moments on plutonium, and their order, may be quite different, and in many such metals they vanish. With five 5f electrons plutonium's real moment is about 1 μB at most, and with six it is zero, so a larger spin here doesn't mean a larger real moment.", "r²SCAN can give a metal moments that are too large, or that the real one lacks, and can choose the wrong order."], "caution": "Some of these results are doubtful; see the notes after them.", "values": {"magnetic_order": "ferromagnetic", "kind_of_order_is_decided_in_this_method": false, "net_moment_μB_per_formula_unit": 5.0, "magnetisation_T": 0.54, "site_moments_μB": {"Pu": 4.87, "As1": -0.05, "As2": -0.08}, "spin_polarisation_at_fermi_level_percent": 100, "whole_band_gap_of_the_insulating_spin_eV": 0.85, "with_spin_orbit": {"sizes_of_spin_moments_μB": {"Pu": 4.67}, "net_spin_moment_μB_per_formula_unit": 4.85}, "without_it_on_the_same_k_points": {"sizes_of_spin_moments_μB": {"Pu": 4.86}, "net_spin_moment_μB_per_formula_unit": 5.0}, "list_of_orders_from_another_structure_or_filling": [{"order": "spins opposed in 2/3 of the Pu–Pu pairs at 4.27 Å, all at 6.83 Å and 1/3 at 7.40 Å", "energy_meV_per_magnetic_atom": -128}, {"order": "spins opposed in 2/3 of the Pu–Pu pairs at 4.27 Å, none at 6.83 Å and 1/3 at 7.40 Å", "energy_meV_per_magnetic_atom": -127}, {"order": "spins opposed in 2/3 of the Pu–Pu pairs at 4.27 Å, none at 6.83 Å and 2/3 at 7.40 Å", "energy_meV_per_magnetic_atom": -125}, {"order": "spins opposed in 2/3 of the Pu–Pu pairs at 4.27 Å, all at 6.83 Å and 2/3 at 7.40 Å", "energy_meV_per_magnetic_atom": -121}, {"order": "parallel spins", "energy_meV_per_magnetic_atom": 0}]}, "structure": {"cell": {"a": 4.266, "c": 6.878}, "sites": [["Pu", "1a", 0, 0, 0], ["Ag", "1b", "1/3", "2/3", 0.3599], ["Zn", "1c", "2/3", "1/3", 0.6118], ["As", "1b", "1/3", "2/3", 0.7473], ["As", "1c", "2/3", "1/3", 0.2315]], "relaxed_in": "r²SCAN", "starting_structure": "a calculated one, made by putting other elements into a structure from the Materials Project or the Crystallography Open Database and relaxing it with the learned potential PET-OMat"}, "ground_state": {"method": "r²SCAN", "program": "dft", "energy_above_hull_meV_per_atom": 23}, "notes_on_the_results": {"notes": ["By their coarse meshes of k-points, the list's energies can be several meV off.", "The magnetic order is undecided, since the lowest states are too close to rank with confidence. One of them has opposed spins and no net moment, and the values are for another.", "This is the lowest state found from six collinear starts. The list's distances and energies, per Pu, are from rougher runs with fewer k-points, on the structure to which parallel spins first relaxed. With the two compared states relaxed and with the full k-points, the best other state lies 0.7 meV per Pu higher. The gap depends on the order: in r²SCAN and on the same k-points, another state, with opposed spins and no net moment, has a gap of 0.37 eV. The list leaves out further states, from −2.7 up.", "Parallel spins gain 137 meV per Pu by a distortion that changes the crystal's symmetry, to which an opposed order led, and the comparison allows for that. Much of that gain may come from another filling of the f orbitals, and not from the atoms' moves.", "A distortion to a lower symmetry strains the crystal by up to 0.6% and shifts atoms by up to 0.04 Å, which is averaged out in the structure that is given.", "The list is from before parallel spins gained 137 meV per Pu, so its differences hold much of that gain, and aren't couplings of the spins.", "It is a half-metal, with its gap in the minority spin. DFT can miss strong correlation in the 5f bands of plutonium, so the real states at the Fermi level may be quite different."]}}